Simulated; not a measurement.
{"formula": "BiO(NO3)", "space_group": "Aem2", "property": "Seebeck coefficient against doping and temperature", "of": {"carriers": "electrons"}, "method": {"name": "Boltzmann equation at a constant relaxation time, on HSE06's bands with spin–orbit coupling, as our own script fitted them to its levels and r²SCAN's", "program": "The DFT code and BoltzTraP2 26.3.1", "known_error": "In our only tests with gaps over 1 eV in r²SCAN, on three oxides and TiCoSb, whose gaps reach 2.2 eV, it fell short of all 14 measured coefficients, typically by a third."}, "notes": ["BoltzTraP2 interpolated the bands from 542 k-points that symmetry leaves distinct, and misses further points near the edges by about 2 meV.", "Each mass is that of one parabolic band with as many electrons and the same conductivity or Seebeck coefficient.", "While one sign of carrier conducts, the coefficient depends on how the relaxation time changes with energy, and not on its length. The second set of values has scattering in proportion to the density of states, which in doped crystals missed measurements by more, nearly always falling short, and sometimes had the wrong sign.", "The highest power factor is sought among the dopings of 10¹⁷ to 10²¹ per cm³ that give the coefficient the carriers' own sign, and leave the Fermi level within 0.5 eV of the gap.", "Doping only moves the Fermi level in the static crystal's bands, which is crude at 10²¹ per cm³. Phonon drag and polarons are left out, and whether the crystal can be so doped or so heated isn't calculated.", "The remaining notes are on the crystal's structure and ground state.", "Without spin–orbit coupling, a wide gap in r²SCAN+rVV10 of an oxide of Bi is typically within about 10% of the measured edge of absorption.", "With spin–orbit coupling a gap in r²SCAN+rVV10 is usually too narrow, so it needn't be nearer the real one than the gap without."], "caution": "Some of these results are doubtful; see the notes after them.", "structure": {"cell": {"a": 9.434, "b": 5.762, "c": 5.763}, "sites": [["Bi", "4c", 0.1285, 0.25, 0], ["N", "4c", 0.3586, 0.25, 0.3599], ["O", "4a", 0, 0, 0.2079], ["O", "4c", 0.4629, 0.25, 0.4771], ["O", "8d", 0.2975, 0.0626, 0.2906]], "relaxed_in": "r²SCAN+rVV10", "starting_structure": "a calculated one, made by putting other elements into a structure from the Materials Project or the Crystallography Open Database and relaxing it with the learned potential PET-OMat"}, "values": {"net_doping_per_cm3": [1e+18, 1e+19, 1e+20, 1e+21], "seebeck_coefficient_microvolt_per_K": {"300 K": [-636, -437, -240, -50], "600 K": [-689, -491, -292, -96], "900 K": [-723, -525, -326, -132]}, "seebeck_coefficient_with_scattering_by_density_of_states_microvolt_per_K": {"300 K": [-628, -431, -240, -47], "600 K": [-686, -487, -288, -77], "900 K": [-708, -510, -310, -104]}, "seebeck_coefficient_by_axis_microvolt_per_K": {"a": {"300 K": [-560, -361, -158, 24], "600 K": [-603, -404, -204, -30], "900 K": [-646, -447, -250, -91]}, "b": {"300 K": [-638, -439, -242, -48], "600 K": [-687, -489, -289, -88], "900 K": [-716, -517, -318, -119]}, "c": {"300 K": [-639, -441, -242, -62], "600 K": [-706, -508, -310, -130], "900 K": [-758, -560, -362, -176]}}, "conductivity_over_relaxation_time_1e18_per_ohm_m_s": {"300 K": [0.018, 0.18, 1.8, 18], "600 K": [0.018, 0.18, 1.8, 17], "900 K": [0.017, 0.17, 1.7, 16]}, "conductivity_over_relaxation_time_by_axis_1e18_per_ohm_m_s": {"a": {"300 K": [0.0017, 0.016, 0.14, 0.25], "600 K": [0.00084, 0.0083, 0.074, 0.27], "900 K": [0.00054, 0.0054, 0.05, 0.27]}, "b": {"300 K": [0.043, 0.43, 4.3, 43], "600 K": [0.043, 0.43, 4.3, 40], "900 K": [0.04, 0.4, 4.0, 36]}, "c": {"300 K": [0.0086, 0.086, 0.86, 9.1], "600 K": [0.009, 0.09, 0.91, 9.9], "900 K": [0.0098, 0.098, 0.99, 11]}}, "fermi_level_above_the_conduction_band_bottom_eV": {"300 K": [-0.13, -0.07, -0.01, 0.13], "600 K": [-0.31, -0.19, -0.06, 0.12], "900 K": [-0.5, -0.32, -0.13, 0.1]}, "conductivity_mass_in_electron_masses": {"300 K": [1.6, 1.6, 1.6, 1.6], "600 K": [1.6, 1.6, 1.6, 1.7], "900 K": [1.7, 1.7, 1.7, 1.8]}, "seebeck_mass_in_electron_masses": {"300 K": [3.0, 3.0, 2.9, 1.7], "600 K": [2.3, 2.3, 2.2, 1.7], "900 K": [2.0, 2.0, 1.9, 1.7]}, "highest_power_factor_over_relaxation_time_1e10_W_per_m_K2_s": {"300 K": 12, "600 K": 20, "900 K": 29}, "doping_at_that_power_factor_per_cm3": {"300 K": 2e+20, "600 K": 4e+20, "900 K": 6e+20}, "seebeck_coefficient_at_that_power_factor_microvolt_per_K": {"300 K": -171, "600 K": -175, "900 K": -172}, "gap_of_these_bands_eV": 3.68}, "ground_state": {"method": "r²SCAN+rVV10", "program": "dft", "energy_above_hull_meV_per_atom": 43, "magnetic_order": "none"}, "notes_on_the_results": {"notes": ["The bands are r²SCAN's, corrected by a fit to HSE06's own levels at 64 k-points. Near the edges the fit misses a point that is left out of it by about 16 meV, on average.", "The bands have a gap of 3.68 eV, against a gap of 2.88 eV in r²SCAN with spin–orbit coupling.", "Within 0.3 eV of their bottom, the conduction bands have minima at a point near k = (0.5, 0.05, 0.09) (one valley, in one spin–orbit branch) and at a point near k = (0.5, 0.52, 0) (2 valleys, in one spin–orbit branch, 0.22 eV higher). Here k is in the reciprocal axes of the conventional cell. Near the valence band's top the fit misses one of HSE06's own levels by 60 meV. Valleys with a barrier of under 15 meV between them count as one. Where the coupling parts the spins, a valley that is named for a point may lie beside it.", "The values without an axis are for grains of all orientations side by side. It can conduct under 5% as well along a as it does at best, so the coefficient there is of little use.", "The remaining notes are on the crystal's structure and ground state.", "The crystal lies 43 meV per atom above another structure of this formula, one built by analogy with a form of YNO₄, in space group Pcca."]}, "run_times": {"this_property": ["r²SCAN single point, 2 runs (12 atoms): 11 s (64 k-points) and 21 s (256 k-points) on 4 vCPUs (AMD EPYC).", "r²SCAN single point with band energies, 3 runs (12 atoms, 64 k-points): from 12 s (bands at 20 k-points) to 23 s (bands at 80 k-points) on 4 vCPUs (AMD EPYC), summing to 48 s.", "r²SCAN+SOC single point with band energies, 9 runs (12 atoms, 64 k-points): from 6 s (bands at 8 k-points) to 25 s (bands at 116 k-points) on 16 vCPUs, summing to 2.4 min.", "Gaussian-process model of a hybrid's correction to the bands, 4 runs: 3 to 5 s each on 4 vCPUs (AMD EPYC), summing to 16 s.", "HSE06+SOC single point with band energies, 3 runs (12 atoms, 32 k-points, light settings): from 56 s (bands at 16 k-points) to 91 s (bands at 20 k-points) on 16 vCPUs (AMD EPYC), summing to 3.5 min.", "BoltzTraP2, band interpolation and Boltzmann transport (12 atoms, 18 bands, 542 irreducible k-points): 27 s on 4 vCPUs (AMD EPYC).", "BoltzTraP2, band interpolation and search for valleys (12 atoms, 18 bands, 542 irreducible k-points): 20 s on 4 vCPUs (AMD EPYC).", "Together these used 1.7 vCPU-hours."]}}